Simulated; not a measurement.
{"formula": "C19H13N3", "space_group": "P-1", "property": "relaxed structure and formation energy", "method": {"name": "r²SCAN+rVV10", "program": "dft", "known_error": "On molecular and organic crystals with hydrogen in our tests, none with a Hubbard U, it put 14 formation energies 0.1 eV per atom below their measured enthalpies, and made volumes 5% too small, on average. Its competing phases and elements may have used any of our builds. Put on one zero, their energies agreed within 0.13 meV per atom in nine of ten, but about one magnetic run in fifty ended in another state."}, "notes": ["The hull is built from a list of measured and predicted phases of these elements, in the same method. Most of those were relaxed by a learned potential and then loosely by DFT, which in a few left the potential's cell as it was.", "The formation energy leaves out zero-point energy, which matters with so much hydrogen.", "The cohesive energy is relative to free atoms, and not to free molecules.", "An organic compound can lie far above the hull and still keep, since its bonds change only over high barriers.", "The groups are judged by their atoms' distances, and leave out bonds to metals.", "A label such as C1 counts that element's sites, in the structure's order.", "The formation energy is relative to graphite, H₂ molecules and N₂ molecules.", "Our list of phases has no other structure of this formula, so none was compared.", "In a crystal of molecules, the gap in r²SCAN+rVV10 was typically 35 to 45% narrower than by G₀W₀ in our tests."], "values": {"formation_energy_eV_per_atom": 0.164, "energy_above_hull_meV_per_atom": 326, "cohesive_energy_eV_per_atom": 5.3, "band_gap_eV": 2.96, "gap_is_direct": false, "least_direct_gap_eV": 3.0, "density_g_per_cm3": 1.34, "volume_Å3_per_atom": 10.06, "magnetic_order": "none", "covalent_groups_of_non_metals_per_formula_unit": {"C19H13N3": 1}, "dimensions_of_bonding": 0, "is_polar": false, "nearest_neighbours_Å": {"C–H": 1.08, "C–C": 1.22, "N–N": 1.3, "C–N": 1.34}, "neighbours": {"C1, C3, C6, C7, C8, C9, C10, C14, C16 and C19": "1 H at 1.08 to 1.09 Å and 2 C at 1.39 to 1.41 Å (C–C–C 120 to 121°)", "C2": "1 H at 1.08 Å, 1 N at 1.34 Å and 1 C at 1.39 Å (N–C–C 104°)", "C4 and C15": "3 C at 1.39 to 1.50 Å", "C5": "1 N at 1.38 Å and 2 C at 1.39 and 1.40 Å", "C11 and C12": "2 C (1 at 1.22 and 1 at 1.40 to 1.41 Å) (177 to 178° apart)", "C13": "2 H at 1.09 Å (108° apart), 1 N at 1.45 Å and 1 C at 1.50 Å (N–C–C 114°)", "C17 and C18": "2 C at 1.22 to 1.34 Å (178° apart)", "H1, H2, H3, H4, H5, H6, H7, H8, H9, H10, H11, H12 and H13": "1 C at 1.08 to 1.09 Å", "N1": "2 N at 1.30 and 1.35 Å (108° apart)", "N2": "1 N at 1.30 Å and 1 C at 1.38 Å (N–N–C 109°)", "N3": "2 C at 1.34 and 1.45 Å and 1 N at 1.35 Å"}, "lowest_mixture_of_other_formulas": [{"formula": "C", "share_of_atoms": 0.514}, {"formula": "NH3", "space_group": "P2_13", "share_of_atoms": 0.343, "formation_energy_eV_per_atom": -0.365, "structure_is_from": "the Materials Project"}, {"formula": "CH4", "space_group": "I-43m", "share_of_atoms": 0.143, "formation_energy_eV_per_atom": -0.258, "structure_is_from": "the Materials Project"}], "energy_above_that_mixture_meV_per_atom": 326}, "structure": {"cell": {"a": 6.301, "b": 7.823, "c": 14.771, "alpha": 103.61, "beta": 94.74, "gamma": 91.4}, "sites": [["C", "2i", -0.0044, 0.4114, 0.3347], ["C", "2i", 0.0828, 0.1149, 0.7625], ["C", "2i", 0.1, 0.7909, 0.5406], ["C", "2i", 0.1104, 0.2737, 0.4598], ["C", "2i", 0.1157, 0.8138, 0.2286], ["C", "2i", 0.1568, 0.3753, 0.3962], ["C", "2i", 0.2125, 0.652, 0.6648], ["C", "2i", 0.2451, 0.8127, 0.9097], ["C", "2i", 0.2594, 0.7535, 0.6027], ["C", "2i", 0.275, 0.6391, 0.9138], ["C", "2i", 0.2719, 0.2423, 0.525], ["C", "2i", 0.2803, 0.8073, 0.2972], ["C", "2i", 0.3847, 0.1012, 0.8833], ["C", "2i", 0.3722, 0.3413, 0.1359], ["C", "2i", 0.406, 0.9097, 0.8823], ["C", "2i", 0.4028, 0.1682, 0.1409], ["C", "2i", 0.4143, 0.2209, 0.5819], ["C", "2i", 0.4274, 0.7961, 0.3543], ["C", "2i", 0.4666, 0.5622, 0.8912], ["H", "2i", 0.0315, 0.4919, 0.287], ["H", "2i", 0.0972, 0.873, 0.9295], ["H", "2i", 0.1365, 0.8681, 0.4914], ["H", "2i", 0.1603, 0.0482, 0.7026], ["H", "2i", 0.151, 0.5661, 0.9375], ["H", "2i", 0.2221, 0.4009, 0.1519], ["H", "2i", 0.3181, 0.4279, 0.3974], ["H", "2i", 0.2774, 0.0926, 0.1621], ["H", "2i", 0.3375, 0.6216, 0.7127], ["H", "2i", 0.4209, 0.8045, 0.6023], ["H", "2i", 0.4161, 0.1827, 0.9544], ["H", "2i", 0.4952, 0.4293, 0.8969], ["H", "2i", 0.4988, 0.143, 0.8406], ["N", "2i", 0.0418, 0.2294, 0.912], ["N", "2i", 0.1325, 0.7445, 0.1348], ["N", "2i", 0.1734, 0.1447, 0.8506]], "relaxed_in": "r²SCAN+rVV10", "before_relaxation": {"source": "a measured one from the Crystallography Open Database", "space_group": "P-1", "cell": {"a": 6.363, "b": 7.952, "c": 15.187, "alpha": 102.36, "beta": 95.34, "gamma": 91.06}, "sites": [["C", "2i", 0.0003, 0.4082, 0.3371], ["C", "2i", 0.0781, 0.1119, 0.7641], ["C", "2i", 0.0898, 0.7893, 0.5411], ["C", "2i", 0.1153, 0.2741, 0.4599], ["C", "2i", 0.1153, 0.8179, 0.2313], ["C", "2i", 0.1595, 0.3741, 0.3981], ["C", "2i", 0.2026, 0.6547, 0.6634], ["C", "2i", 0.2448, 0.817, 0.9122], ["C", "2i", 0.2473, 0.7535, 0.6028], ["C", "2i", 0.2737, 0.6462, 0.9155], ["C", "2i", 0.2793, 0.2417, 0.5251], ["C", "2i", 0.2806, 0.8119, 0.3007], ["C", "2i", 0.3758, 0.101, 0.8855], ["C", "2i", 0.3859, 0.3362, 0.1368], ["C", "2i", 0.3992, 0.9118, 0.884], ["C", "2i", 0.416, 0.166, 0.1411], ["C", "2i", 0.4182, 0.2189, 0.5798], ["C", "2i", 0.4222, 0.7999, 0.3562], ["C", "2i", 0.4589, 0.5697, 0.8908], ["H", "2i", 0.0311, 0.4758, 0.295], ["H", "2i", 0.1175, 0.8693, 0.9294], ["H", "2i", 0.122, 0.8574, 0.4994], ["H", "2i", 0.137, 0.0529, 0.7114], ["H", "2i", 0.1665, 0.5817, 0.9348], ["H", "2i", 0.2579, 0.3883, 0.1531], ["H", "2i", 0.2991, 0.4185, 0.3981], ["H", "2i", 0.3095, 0.1023, 0.1613], ["H", "2i", 0.3116, 0.63, 0.7053], ["H", "2i", 0.3874, 0.7975, 0.6034], ["H", "2i", 0.4052, 0.167, 0.9488], ["H", "2i", 0.479, 0.4525, 0.8929], ["H", "2i", 0.4833, 0.1384, 0.8498], ["N", "2i", 0.0361, 0.2301, 0.906], ["N", "2i", 0.136, 0.7467, 0.1429], ["N", "2i", 0.1674, 0.1438, 0.8495]]}}, "measured": ["Measured at 193 K: a = 6.363 Å, b = 7.952 Å, c = 15.187 Å, α = 102.36°, β = 95.34° and γ = 91.06° (Journal of Organic Chemistry, 2010; COD 4025893). The relaxed volume is 5.7% smaller. In the measured cell, the relaxed fractional coordinates put every atom but H within 0.12 Å of its measured place, and every H within 0.26 Å. A measured place of H is often rough, above all where it was found with X-rays, which hardly see H and put it too near the atom that it is bonded to."], "notes_on_the_results": {"notes": ["DFT reaches this structure both by itself and after a learned potential has taken the relaxation's first steps. No distortion of lower symmetry was looked for, except any that an order of spins or orbitals brings, so the crystal may be unstable against one.", "Its volume ends 6% smaller than in the measured structure from which it began. The calculation leaves out thermal and zero-point expansion.", "The strongest bonds, judged by their lengths, form separate C₁₉H₁₃N₃ groups, and the shortest contact between those is H–H at 2.20 Å. Between atoms other than H it is C–N at 3.30 Å.", "No moments survive from a start with parallel spins.", "The band gap is indirect, from the zone-boundary point k = (0.5, −0.5, 0) to Γ. The least direct gap lies at Γ. Here k is in the reciprocal axes of the conventional cell."]}, "run_times": {"relaxation_and_ground_state": ["The learned potential PET-MAD, first guess at the structure, which DFT may not use (70 atoms): 35 s on 4 vCPUs (Intel Xeon).", "r²SCAN+rVV10 single point, 2 runs (70 atoms, 18 k-points, spin-polarised): 21 s each on 16 vCPUs.", "r²SCAN+rVV10 relaxation, 4 runs (70 atoms): from 10 s (18 k-points, 2 steps) to 44 s (18 k-points, 15 steps) on 16 vCPUs, summing to 97 s.", "r²SCAN+rVV10 single point with band energies, 2 runs (70 atoms, 18 k-points): 15 s (bands at 30 k-points) and 33 s (bands at 82 k-points) on 16 vCPUs (AMD EPYC).", "Together these used 52 vCPU-minutes."]}}